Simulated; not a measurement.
{"formula": "Sc2Ni", "space_group": "Fd-3m", "property": "Bader charges", "method": {"name": "r²SCAN, with Bader's analysis of the density", "program": "our DFT code", "known_error": "In our tests on over 100 crystals, our DFT code's and VASP's mean charges of an element differed by 0.01 e in the median, and by about 0.3 e at most, in perchlorates, where our DFT code's match a calculation with all the electrons."}, "notes": ["Sites are numbered by element in the order of the structure's list, and are given only where an element's atoms differ by 0.05 e or more.", "A Bader charge is not an oxidation state: in a salt it's usually smaller, and in an alloy it also counts how the atoms share the space.", "Our own script averages the atoms' charges, and gives any maximum of the density on a bond between two like atoms of a non-metal or metalloid to those atoms.", "Electrons between the atoms, as in an electride, count as an atom's unless the density has a maximum there.", "The remaining notes are on the crystal's structure and ground state.", "A real form can lie above another if it is made at high pressure or temperature. DFT can also misrank two forms, as r²SCAN puts rutile above anatase, and hcp Co above bcc."], "caution": "The crystal's structure or ground state is in some doubt; see the notes after the results.", "structure": {"origin_choice": 2, "cell": {"a": 12.063}, "sites": [["Sc", "16c", 0, 0, 0], ["Sc", "48f", 0.4389, 0.125, 0.125], ["Ni", "32e", 0.2097, 0.2097, 0.2097]], "relaxed_in": "r²SCAN", "starting_structure": "a calculated one from the Materials Project"}, "values": {"mean_charges_e": {"Sc": 1.21, "Ni": -2.04}, "charges_of_unlike_sites_e": {"Sc1": 1.31, "Sc2": 1.18}, "mean_basin_volumes_Å3": {"Sc": 13.5, "Ni": 24.9}, "electrons_outside_the_atoms_per_formula_unit": 0.39}, "ground_state": {"method": "r²SCAN", "program": "our DFT code", "energy_above_hull_meV_per_atom": 16, "magnetic_order": "none"}, "notes_on_the_results": {"notes": ["The density has maxima away from the nuclei, whose 0.39 electrons per formula unit belong to no atom.", "The basins leave out 5% of the cell, where the density is under 0.001 electrons per bohr³ or belongs to no atom.", "The remaining notes are on the crystal's structure and ground state.", "The crystal lies 16 meV per atom above another structure of this formula, one built by analogy with a form of Sc₂Pt, in space group Pnma."]}, "run_times": {"this_property": ["Our DFT code, r²SCAN single point with Bader charges (24 atoms, 6×6×6 k-mesh): 41 s on 4 vCPUs (AMD EPYC)."]}}